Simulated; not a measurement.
{"formula": "Zr3Fe3CuGe2", "space_group": "P-62m", "property": "Bader charges", "method": {"name": "r²SCAN, with Bader's analysis of the density", "program": "our DFT code", "known_error": "In our tests on over 100 crystals, our DFT code's and VASP's mean charges of an element differed by 0.01 e in the median, and by about 0.3 e at most, in perchlorates, where our DFT code's match a calculation with all the electrons."}, "notes": ["A Bader charge is not an oxidation state: in a salt it's usually smaller, and in an alloy it also counts how the atoms share the space.", "Our own script averages the atoms' charges, and gives any maximum of the density on a bond between two like atoms of a non-metal or metalloid to those atoms.", "Electrons between the atoms, as in an electride, count as an atom's unless the density has a maximum there.", "The remaining notes are on the crystal's structure and ground state.", "r²SCAN puts the magnetic metals Cr, Fe and Co too low in energy beside many of their compounds, so one that has been made can seem unstable, most of all where that element is among its competing phases.", "r²SCAN can give a metal moments that are too large, or that the real one lacks, and can choose the wrong order."], "structure": {"cell": {"a": 6.649, "c": 3.814}, "sites": [["Zr", "3f", 0.4011, 0, 0], ["Fe", "3g", 0.7648, 0, 0.5], ["Cu", "1a", 0, 0, 0], ["Ge", "2d", "1/3", "2/3", 0.5]], "relaxed_in": "r²SCAN", "starting_structure": "a calculated one from the Alexandria database"}, "values": {"mean_charges_e": {"Zr": 1.49, "Fe": -0.13, "Cu": -0.94, "Ge": -1.57}, "mean_basin_volumes_Å3": {"Zr": 14.5, "Fe": 14.8, "Cu": 14.9, "Ge": 21.6}}, "ground_state": {"method": "r²SCAN", "program": "our DFT code", "energy_above_hull_meV_per_atom": 73, "magnetic_order": "ferromagnetic"}, "run_times": {"this_property": ["Our DFT code, r²SCAN single point with Bader charges (9 atoms, 832 k-points, spin-polarised): 2.8 min on 4 vCPUs (Intel Xeon)."]}}